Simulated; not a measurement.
{"property": "how strain changes a point defect's energies", "host": "fluorite-type NiSi2", "formula": "NiSi2", "defect": "Ge on a site of Ni", "symbol": "Ge_Ni", "method": "Plane-wave PAW DFT, in a supercell of 96 sites with 6×6×6 k-points, Methfessel–Paxton smearing of 0.2 eV and the defect's own symmetry, at 0 K and without vibrations, dispersion or spin–orbit coupling. It started on that site and was rattled and relaxed, and no other site was searched. PBEsol relaxed the atoms to 0.005 eV/Å without strain, and to 0.01 at each strain of the series. r²SCAN and RPBE each moved the atoms again, without strain. Each method has its own lattice and elastic constants, and its cutoff's middle is 390 eV in PBEsol, 570 eV in r²SCAN and 390 eV in RPBE. Each relaxed cell was searched for lower electronic states of that symmetry. A strained one starts from the unstrained structure and magnetic order, so another form may come lower under strain. Dipoles come from the stress less the perfect supercell's, averaged over the defect's own symmetry.", "known_error": "On about 4×4×4 k-points the main method (PBEsol, or RPBE in Fe, Co and Ni) missed 63 measured volumes of solutes and vacancies in elemental metals by just over 25% of their mean size on average, with every clear sign right, which narrowly fails a mark that was set beforehand. It was worst in iron and for both vacancies that were checked, whose contractions came out about twice the measured ones. No compound was checked. The series' departures from straight lines depend on the k-mesh, and are unsure.", "definitions": "Strain and stress are positive in tension. The conventional cell's a lies along x and its b in the plane of x and y, and tensors are listed as xx, yy, zz, yz, xz and xy. The elastic dipole is minus the formation energy's slope in the strain, with the atoms' chemical potentials fixed. The relaxation volume is that energy's slope in the pressure, where 1 Å³ is 6.24 meV/GPa. It's the crystal's change of volume at a fixed number of sites. An atom's listed neighbours are only its nearest, and may leave out bonds that are over about a tenth longer. Under biaxial strain the crystal is a film on the named plane with a free face, and under uniaxial stress a bar along the named direction with free sides, both by linear elasticity.", "notes": [], "host_crystal": {"space_group": "Fm-3m", "a_b_c_Å": {"PBEsol": [5.39, 5.39, 5.39], "r²SCAN": [5.386, 5.386, 5.386], "RPBE": [5.479, 5.479, 5.479]}, "volume_per_atom_Å3": {"PBEsol": 13.05, "r²SCAN": 13.02, "RPBE": 13.7}, "bulk_modulus_GPa": {"PBEsol": 160, "r²SCAN": 162, "RPBE": 138}, "elastic_constants_in_PBEsol_GPa": {"C11": 198, "C12": 141, "C44": 81}}, "structure_in_PBEsol": {"point_group_within_0.04_Å": "m-3m", "in_words": "One Ge has 8 Si at 2.50 Å, and lies on a site of Ni, which in the perfect crystal has 8 neighbours at a mean 2.33 Å.", "nearest_atoms_Å": ["Ge 0.00 0.00 0.00", "Si 1.44 1.44 1.44", "Si -1.44 1.44 -1.44", "Si -1.44 -1.44 1.44", "Si -1.44 -1.44 -1.44", "Si 1.44 1.44 -1.44", "Si 1.44 -1.44 1.44", "Si 1.44 -1.44 -1.44", "Si -1.44 1.44 1.44"]}, "Bader_charges_and_volumes_in_PBEsol": "Ge -0.29 e and 15.6 Å³; the perfect host's Ni -0.98 e and 13.4 Å³; the perfect host's Si +0.49 e and 12.9 Å³", "elastic_dipole_eV": {"PBEsol": [14.8, 14.8, 14.8, 0.0, 0.0, 0.0], "r²SCAN": [15.9, 15.9, 15.9, 0.0, 0.0, 0.0], "RPBE": [13.7, 13.7, 13.7, 0.0, 0.0, 0.0]}, "relaxation_volume_Å3": {"PBEsol": 14.8, "r²SCAN": 15.8, "RPBE": 15.9}, "slopes_of_the_formation_energy": {"meV_per_%_of_biaxial_strain": {"(0 0 1)": {"PBEsol": -84, "r²SCAN": -97, "RPBE": -80}}, "meV_per_%_of_strain_under_uniaxial_stress": {"[1 0 0]": {"PBEsol": -25, "r²SCAN": -29, "RPBE": -23}}}, "agreement_of_the_methods": "Each of the defect's volumes and slopes has 3 methods. Of the 3 that aren't close to zero, they agree on every sign, and their range is a median 18% of the largest size.", "series_in_PBEsol": {"hydrostatic_pressure": {"volume_change_%": [-1.5, 0.0, 1.5], "pressure_GPa": [2.49, 0.0, -2.32], "defect": {"change_in_formation_energy_meV": [224, 0, -219], "mean_distance_from_Ge_to_its_8_nearest_Si_Å": [2.485, 2.5, 2.516]}}, "biaxial_strain_on_(0 0 1)": {"strain_%": [-2.0, -1.0, 0.0, 1.0, 2.0], "stress_GPa": [-3.0, -1.44, 0.0, 1.37, 2.76], "volume_change_per_unit_strain": 0.57, "defect": {"change_in_formation_energy_meV": [307, 133, 0, -38, -19], "mean_distance_from_Ge_to_its_8_nearest_Si_Å": [2.489, 2.494, 2.5, 2.507, 2.513]}}, "uniaxial_stress_along_[1 0 0]": {"strain_%": [-1.0, 0.0, 1.0], "stress_GPa": [-0.8, 0.0, 0.81], "volume_change_per_unit_strain": 0.17, "defect": {"change_in_formation_energy_meV": [42, 0, -8], "mean_distance_from_Ge_to_its_8_nearest_Si_Å": [2.498, 2.5, 2.502]}}}, "run_times": ["PBEsol relaxation, in the DFT code (96 atoms): 46 s on 16 vCPUs (Intel Xeon).", "PBEsol relaxation and search for lower states of the perfect supercell, in the DFT code (96 atoms): 55 s on 16 vCPUs (AMD EPYC).", "PBEsol relaxation and search for lower states, in the DFT code (96 atoms): 100 s on 16 vCPUs (AMD EPYC).", "PBEsol relaxations and searches for lower states under strain of the perfect supercell, in the DFT code, 3 runs (96 atoms): 97 to 246 s each on 16 vCPUs (AMD EPYC).", "PBEsol relaxations and searches for lower states under strain, in the DFT code, 3 runs (96 atoms): 132 to 413 s each on 16 vCPUs (AMD EPYC, Intel Xeon).", "r²SCAN relaxation and search for lower states of the perfect supercell, in the DFT code (96 atoms): 91 s on 16 vCPUs (AMD EPYC).", "r²SCAN relaxation and search for lower states, in the DFT code (96 atoms): 142 s on 16 vCPUs (AMD EPYC).", "RPBE relaxation and search for lower states of the perfect supercell, in the DFT code (96 atoms): 55 s on 16 vCPUs (AMD EPYC).", "RPBE relaxation and search for lower states, in the DFT code (96 atoms): 149 s on 16 vCPUs (Intel Xeon)."]}